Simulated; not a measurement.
{"property": "capture of carriers at a defect's level", "host": "wurtzite GaN", "formula": "GaN", "space_group": "P6_3mc", "defect": "Fe on a site of Ga next to a vacancy of Ga", "symbol": "Fe_Ga–v_Ga", "level": "(0/-1)", "series": ["Capture at the levels of Fe_Ga–v_Ga in wurtzite GaN", "Capture at the (0/-1) level of Fe_Ga in wurtzite GaN, alone and with a neighbouring defect", "Capture at the (0/-1) level of v_Ga in wurtzite GaN, alone and with a neighbouring defect"], "method": "Every value is calculated by DFT, and not measured, in our plane-wave PAW DFT code. Each is under its method's name: the screened hybrid HSE06; DD-r²SCAN, which is r²SCAN with a share of 1/ε∞ = 0.184 of unscreened exact exchange; the middle-range hybrid HISS; or plain r²SCAN, whose gap is too narrow. The cell has 156 sites, on r²SCAN's lattice, with one mean-value k-point and smooth cutoffs centred on 480 eV (HSE06 and HISS) and 510 eV (DD-r²SCAN and r²SCAN). Each charge's start came from a search of many sites, shapes and spins in r²SCAN and HSE06, on an earlier build. HSE06 relaxed those starts. To find two states that a downhill path joins, one charge's structure is then given the other charge and relaxed. Each method relaxed both states at those spins, and followed each along the line through the minima, with closed shells kept unpolarised. Lower electronic states were searched for at both minima's structures, and not at the other points. The points take a looser SCF tolerance than the default, which moved a test's energy by under 0.2 meV. Where the carrier leaves its orbital on the defect, the difference of the two curves is extended as a straight line. Levels have Kumagai and Oba's correction (Phys. Rev. B 89, 195205), and count from that method's own band edges. The ions beyond the cell are added, as a second vibration that a point charge displaces, to the relaxation energies, Huang–Rhys factors, light, barriers and cross-sections. Cross-sections follow Alkauskas, Yan and Van de Walle (Phys. Rev. B 90, 075202), on each method's anharmonic curves. All take HSE06's electron–phonon coupling with the bands within 26 meV of the edge, uncorrected for the cell's charge, and a point charge's Sommerfeld factor at HSE06's harmonic mean mass. That analysis is by our own code. There is no spin–orbit coupling, dispersion term, vibrational entropy or narrowing of the gap by vibrations.", "lab_check": {"result": "This kind missed most of the marks that were set before it was compared with measurements. Only its levels passed. The figures are HSE06's, mostly for Si, Ge and GaN, and no gate oxide or silicon nitride was checked.", "levels": "Passed in HSE06 and DD-r²SCAN, and missed in the other two. 55 of 57 were found, and missed by 0.13 eV on average (10% of the gap), and by up to 0.67. DD-r²SCAN's missed by 0.13, HISS's by 0.18 and r²SCAN's by 0.28. Differences within a host missed by 0.14 eV, which is 90% of their mean size, though those over 0.2 eV had the right sign in 93% of pairs. The only three in oxides (Ga₂O₃ and ZnO) were all about 0.4 eV too shallow (34 to 71% of their depth). HSE06's gaps of GaN and AlN are 8% too narrow, and the other hybrids' 5 to 16% too wide. Oxides' gaps may be further off.", "relaxation_energies": "Missed. 20 were too large by 0.17 eV on average (53% of the measured mean), as an offset and not a factor, and the other hybrids' were larger still. In GaN about 0.07 eV of that comes from how the measured ones are defined. Changes within a host were good to 28%, and those over 0.1 eV had the right sign in 96% of pairs. Ten phonon energies were 37% too low, largely as they leave out the ions beyond the cell.", "light": "Missed. All 16 energies were too low, by 0.45 eV on average (17%; DD-r²SCAN's missed by 12% and HISS's by 11%) and by up to 1.3 in ZnO, though changes over 0.2 eV within a host all had the right sign. Ten widths in GaN were within 11% on average, but their order was unreliable.", "cross_sections": "Missed badly. 30 of 44 got a value. The 16 that release under three times their relaxation energy were off by a median factor of 10, and by up to 10⁵. The other 14 were off by a median factor of about 6,000, and by up to 10¹⁰ or more, nearly all too low, as were all 7 at attractive centres.", "barriers": "Missed. The cross-sections' own had a value for only 11, which missed by 0.02 eV on average, or as much as their size. Of the 16 classical barriers on the curves, 8 were under 0.1 eV, and the rest were 0.12 to 2.3 eV. So a high barrier or a small cross-section here doesn't show that the real capture is slow."}, "known_error": "A random sample, of 69 levels of 25 defects, was repeated in HSE06 in a cell about twice as large, at one k-point. In gaps over 2 eV the levels moved by 0.3% of the gap on average, the relaxation energies by 1.5% of their mean and the barriers by 5% of theirs. In narrower gaps those were 1.3%, 7% and 27%, the last mostly in a few cases. Cross-sections typically moved under twofold, but at worst by over 10⁵ (in Ge). By the later, fuller set of those repeats, about one in nine distances between the minima, and one in seven Huang–Rhys factors, moved by 10% or more. Searching 26 crossings in all coordinates changed their barriers by about 20% of their mean, and lowered 5 by over 0.1 eV. In a small cell, VASP's HSE06 repeated 172 sums of the two relaxation energies to 0.3% of their mean in the wider gaps, and to 0.5% in the narrower. In one more it ended in another electronic state, and was 55% higher. A barrier that rests on an extended curve is rough. Searching 61 defects again, with three times the random moves, found a lower state at 7 of their 183 stable charges (4%).", "definitions": "Q is the mass-weighted distance along the straight line from the higher charge's minimum (x = 0) to the lower's (x = 1). A charge's relaxation energy is its energy at the other's structure above its own minimum. Its phonon energy is from the cell's curvature along Q about that minimum, and its Huang–Rhys factor counts the phonons in its relaxation. A barrier on the curves is the least classical energy at which the two states meet, with the carrier at its band's edge. Tunnelling or a crossing off the line can make a real activation energy far lower, and a repulsive centre's field adds to it. Marcus's is (released − λ)²/4λ, for the mean relaxation energy λ, where the two are within twofold. A capture is inverted if it releases more than the final charge's relaxation energy. Light's energies are vertical ones, between the level and that band's edge. They're given where they lie in the gap and both charges keep the carrier on the defect, and don't show that it glows. A width is at half height, for a Gaussian. It takes one vibration along the line for all those in the cell, and so is narrower than they would give wherever soft and stiff ones both take part. A cross-section is for direct capture by many phonons alone, into one final structure, and is the coefficient over √(3kT/m), with the density-of-states mass. It leaves out capture through excited or hydrogen-like states, other vibrations, Auger capture and light, so a real one can be far larger. The carrier is taken to be in its band, though many oxides trap holes by themselves. A host's atom between the sites, with an empty site beside it, has sometimes just swung aside by about 1 Å, with its bonds whole. A small v is a vacancy.", "notes_with_values_in_HSE06_unless_they_name_another_method": ["Some of these results are doubtful; see the notes after them."], "band_gap_eV": {"HSE06": 3.21, "DD-r²SCAN": 3.69, "HISS": 4.06, "r²SCAN": 2.36}, "level_above_valence_band_eV": {"HSE06": 1.44, "DD-r²SCAN": 1.72, "HISS": 1.85, "r²SCAN": 0.97}, "distance_between_the_minima_u½Å": {"HSE06": 1.64, "DD-r²SCAN": 1.71, "HISS": 1.81, "r²SCAN": 1.34}, "longest_move_of_an_atom_Å": {"HSE06": 0.11, "DD-r²SCAN": 0.12, "HISS": 0.11, "r²SCAN": 0.07}, "part_of_each_relaxation_energy_from_ions_beyond_the_cell_eV": 0.14, "states": [{"charge": 0, "net_spin_μB": 2, "structure_in_HSE06": "One Fe lies on a 4-fold site of Ga, with 4 N at 1.86 to 1.96 Å. A 4-fold site of Ga is empty, 3.17 Å from the Fe.", "relaxation_energy_eV": {"HSE06": 0.48, "DD-r²SCAN": 0.54, "HISS": 0.69, "r²SCAN": 0.36}, "phonon_energy_meV": {"HSE06": 34, "DD-r²SCAN": 35, "HISS": 37, "r²SCAN": 31}, "Huang_Rhys_factor": {"HSE06": 11.0, "DD-r²SCAN": 13.0, "HISS": 16.0, "r²SCAN": 8.6}}, {"charge": -1, "net_spin_μB": 3, "structure_in_HSE06": "One Fe lies on a 4-fold site of Ga, with 4 N at 1.86 to 1.97 Å. A 4-fold site of Ga is empty, 3.16 Å from the Fe.", "relaxation_energy_eV": {"HSE06": 0.46, "DD-r²SCAN": 0.48, "HISS": 0.72, "r²SCAN": 0.35}, "phonon_energy_meV": {"HSE06": 37, "DD-r²SCAN": 38, "HISS": 40, "r²SCAN": 35}, "Huang_Rhys_factor": {"HSE06": 10.0, "DD-r²SCAN": 11.0, "HISS": 16.0, "r²SCAN": 7.5}}], "electron_capture": {"reaction": "Fe_Ga–v_Ga(0) + e⁻ → Fe_Ga–v_Ga(-1)", "centre": "neutral", "energy_released_eV": {"HSE06": 1.78, "DD-r²SCAN": 1.97, "HISS": 2.2, "r²SCAN": 1.39}, "barrier_rests_on_an_extended_curve_in": "HSE06, DD-r²SCAN, HISS and r²SCAN", "Marcus's_barrier_eV": {"HSE06": 0.9, "DD-r²SCAN": 1.05, "HISS": 0.8, "r²SCAN": 0.77}, "emitted_light_eV": {"HSE06": 1.31, "DD-r²SCAN": 1.49, "HISS": 1.49, "r²SCAN": 1.05}, "its_width_at_0_K_eV": {"HISS": 0.43, "r²SCAN": 0.31}, "absorbed_light_that_frees_the_carrier_eV": {"HSE06": 2.26, "DD-r²SCAN": 2.51, "HISS": 2.89, "r²SCAN": 1.75}, "doubts_on_the_cross_section": "In HSE06 the capture releases over three times its relaxation energy, where one vibration gives far too little, and other routes usually take over. The coupling along the line is very weak, as it is where symmetry forbids it, so other vibrations, or a band just past the edge, may carry the capture.", "direct_multiphonon_cross_section_at_300_K_cm²": {"HSE06": 1.9e-24, "DD-r²SCAN": 1.4e-24, "HISS": 1.6e-24, "r²SCAN": 9.3e-24}, "its_range_among_the_hybrids_in_decades": 0.1, "in_HSE06": {"coupling_eV_per_u½Å": 0.0015, "coupling_taken_at": "Fe_Ga–v_Ga(-1)", "Sommerfeld_factor_at_300_K": 1.0, "coefficient_at_300_K_cm³_per_s": 4.9e-17, "cross_section_cm²": {"150 K": "under 1e-24", "450 K": 1.1e-23}, "its_activation_energy_near_300_K_eV": 0.09}}, "hole_capture": {"reaction": "Fe_Ga–v_Ga(-1) + h⁺ → Fe_Ga–v_Ga(0)", "centre": "attractive", "energy_released_eV": {"HSE06": 1.44, "DD-r²SCAN": 1.72, "HISS": 1.85, "r²SCAN": 0.97}, "barrier_rests_on_an_extended_curve_in": "HSE06, DD-r²SCAN and HISS", "barrier_on_the_curves_eV": {"DD-r²SCAN": "1.0 to 1.7, by where the extension begins"}, "Marcus's_barrier_eV": {"HSE06": 0.49, "DD-r²SCAN": 0.72, "HISS": 0.47, "r²SCAN": 0.27}, "emitted_light_eV": {"HSE06": 0.95, "DD-r²SCAN": 1.18, "HISS": 1.17, "r²SCAN": 0.61}, "its_width_at_0_K_eV": {"HSE06": 0.34, "DD-r²SCAN": 0.34, "HISS": 0.41, "r²SCAN": 0.33}, "absorbed_light_that_frees_the_carrier_eV": {"HSE06": 1.9, "DD-r²SCAN": 2.2, "HISS": 2.57, "r²SCAN": 1.32}, "doubts_on_the_cross_section": "An attractive centre often captures much faster through its hydrogen-like states.", "direct_multiphonon_cross_section_at_300_K_cm²": {"HSE06": 7.3e-19, "HISS": 1.1e-18, "r²SCAN": 2.4e-16}, "its_range_among_the_hybrids_in_decades": 0.2, "in_HSE06": {"coupling_eV_per_u½Å": 0.068, "coupling_taken_at": "Fe_Ga–v_Ga(-1)", "Sommerfeld_factor_at_300_K": 12.0, "coefficient_at_300_K_cm³_per_s": 7.3e-12, "cross_section_cm²": {"150 K": 5.5e-19, "450 K": 1.6e-18}, "its_activation_energy_near_300_K_eV": 0.03}}, "agreement_between_methods": {"the_level_lies": {"in the gap's lower half": "HSE06, DD-r²SCAN, HISS and r²SCAN"}, "the_lower_barrier_on_the_curves_is": {"neither, within 0.05 eV or both too high": "HSE06", "the hole's": "HISS and r²SCAN"}, "the_electron's_capture_is": {"inverted": "HSE06, DD-r²SCAN, HISS and r²SCAN"}, "the_hole's_capture_is": {"inverted": "HSE06, DD-r²SCAN, HISS and r²SCAN"}, "range_of_λ_among_the_hybrids_as_percent_of_its_mean": 41}, "atoms_in_HSE06": {"orbital_that_takes_the_carrier": "By Löwdin's projections at x = 0.5 and one k-point, which can make like atoms differ, it has 52% on N7 (mostly p) and 21% on N5 (mostly p), and 3% on the half of the atoms that is furthest from the defect.", "bonds_and_near_distances_that_change_most_Å_from_0_to_-1": ["Ga1–N7 1.935 → 1.856", "N6–N7 3.584 → 3.510", "N1–N7 3.568 → 3.501", "N7–Ga3 1.924 → 1.860", "Ga2–N7 1.925 → 1.860", "N1–N5 3.440 → 3.492", "N2–Ga1 1.930 → 1.974", "Ga2–N8 1.953 → 1.986", "Ga3–N9 1.952 → 1.985"], "shortest_distances_between_a_vacancy's_neighbours_Å": ["N–N 3.43 → 3.40 (3.18 in the perfect crystal)", "N–N 3.43 → 3.48 (3.18 in the perfect crystal)", "N–N 3.44 → 3.49 (3.18 in the perfect crystal)", "N–N 3.57 → 3.50 (3.18 in the perfect crystal)", "N–N 3.58 → 3.51 (3.18 in the perfect crystal)", "N–N 3.57 → 3.60 (3.18 in the perfect crystal)"], "columns": "atom | place at x = 0, in Å from the defect's middle | move to x = 1, in Å | moments at x = 0 and 1, in μB | Bader charges likewise", "nearest_atoms": ["Fe1 | 0.00 -0.91 -1.29 | 0.00 0.01 -0.01 | 3.90 3.90 | 1.61 1.61", "N1 | 0.00 -1.14 0.56 | 0.01 -0.03 -0.01 | -0.45 -0.48 | -1.25 -1.23", "N2 | 0.00 0.93 -1.95 | -0.01 0.00 -0.01 | 0.13 0.14 | -1.65 -1.65", "N3 | 1.60 -1.85 -1.94 | 0.00 0.00 -0.01 | 0.14 0.14 | -1.66 -1.66", "N4 | -1.60 -1.84 -1.94 | 0.00 0.00 -0.01 | 0.14 0.14 | -1.65 -1.66", "N5 | 0.00 0.91 3.32 | 0.02 -0.01 0.04 | -0.24 -0.06 | -1.55 -1.64", "N6 | 1.79 1.95 0.58 | 0.02 0.01 -0.01 | -0.71 -0.74 | -1.25 -1.22", "N7 | -1.79 1.95 0.58 | 0.09 -0.05 0.02 | -0.72 -0.04 | -1.24 -1.65", "Ga1 | -1.59 1.83 -1.34 | -0.02 0.01 0.09 | -0.01 0.02 | 1.70 1.68", "Ga2 | -3.21 0.88 1.32 | 0.07 0.06 -0.04 | -0.02 0.00 | 1.70 1.69", "Ga3 | -1.58 3.71 1.32 | -0.01 -0.09 -0.04 | -0.02 0.00 | 1.70 1.69", "N8 | -4.79 1.83 0.66 | -0.02 0.00 0.00 | -0.03 0.00 | -1.68 -1.69", "N9 | -3.19 4.60 0.66 | -0.01 0.02 0.00 | -0.03 0.00 | -1.68 -1.69"]}, "curves_in_HSE06": {"columns": "x | Q in u½Å | the cell's energy in eV above its own minimum, of Fe_Ga–v_Ga(0) | of Fe_Ga–v_Ga(-1). Brackets mark a point that the curve leaves out, as one charge's electrons are changing their state there or before it, and a dash one that wasn't obtained.", "points": ["-2.64 | -4.32 | 2.585 | (3.099)", "-1.92 | -3.14 | 1.391 | (1.851)", "-1.25 | -2.04 | 0.598 | (1.010)", "-0.62 | -1.01 | 0.146 | (0.516)", "0.00 | 0.00 | 0.000 | (0.321)", "0.25 | 0.41 | 0.023 | 0.219", "0.50 | 0.82 | 0.091 | 0.104", "0.75 | 1.23 | 0.198 | 0.027", "1.00 | 1.64 | 0.338 | 0.000", "1.58 | 2.58 | 0.767 | 0.151", "2.14 | 3.51 | (1.395) | 0.608", "2.72 | 4.45 | (2.319) | 1.404", "3.33 | 5.44 | – | 2.602"]}, "host_crystal": {"primitive_cell_Å": ["3.1839 0.0000 0.0000", "-1.5920 2.7574 0.0000", "0.0000 0.0000 5.1846"], "supercell_matrix": [[3, -1, 1], [-2, -3, 2], [1, -2, -2]], "nearest_image_Å": 12.6, "means_over_directions_in_r²SCAN": {"optical_permittivity": 5.43, "static_permittivity": 9.95, "mean_longitudinal_optical_phonon_meV": 91}, "masses_of_one_band_and_valley_in_HSE06": {"electron": {"density_of_states": 0.2, "harmonic_mean": 0.2}, "hole": {"density_of_states": 1.4, "harmonic_mean": 0.51}}}, "notes_on_the_results": {"notes_with_values_in_HSE06_unless_they_name_another_method": ["In the search for starts Fe_Ga–v_Ga(0) had another spin within 0.1 eV, so its spin is undecided.", "Fe_Ga–v_Ga(0) has opposed moments, and may be a broken-symmetry stand-in for its true spin state.", "In the search for starts Fe_Ga–v_Ga(-1) had another spin within 0.1 eV, so its spin is undecided.", "Fe_Ga–v_Ga(-1) has opposed moments, and may be a broken-symmetry stand-in for its true spin state.", "In HSE06 and DD-r²SCAN the carrier changes its orbital on the defect between the minima. The curves keep to one orbital, so barriers beyond that change are less sure.", "In DD-r²SCAN the carrier moves to other atoms on the way to the valence band, and the curves follow it. Its first orbital might give a lower barrier."]}, "run_times": ["HSE06 relaxation and search for lower electronic states in our DFT code, 3 runs (155 atoms): 28 to 38 s each on one H100.", "HSE06 in our DFT code: both charges' relaxations, the points of both curves, and the searches for lower electronic states (155 atoms): 262 s on one H100.", "HSE06 relaxation of the perfect supercell, and band edges in the primitive cell, in our DFT code (156 atoms): 19 s on one H200.", "HSE06 electron–phonon couplings with the band edges in our DFT code (155 atoms): 162 s on one H100.", "DD-r²SCAN in our DFT code: both charges' relaxations, the points of both curves, and the searches for lower electronic states (155 atoms): 301 s on one H100.", "DD-r²SCAN relaxation of the perfect supercell, and band edges in the primitive cell, in our DFT code (156 atoms): 17 s on one H200.", "HISS in our DFT code: both charges' relaxations, the points of both curves, and the searches for lower electronic states (155 atoms): 270 s on one H100.", "HISS relaxation of the perfect supercell, and band edges in the primitive cell, in our DFT code (156 atoms): 28 s on one H200.", "r²SCAN in our DFT code: both charges' relaxations, the points of both curves, and the searches for lower electronic states (155 atoms): 1,884 s on 32 vCPUs (Intel Xeon).", "r²SCAN relaxation of the perfect supercell, and band edges in the primitive cell, in our DFT code (156 atoms): 12 s on one H200."]}